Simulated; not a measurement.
{"title": "On Ru(0001) with an adatom, one Ru atom takes 2 Cl and then 2 CO", "sort": "ligands on a metal's adatom", "process": "A model of a step in thermal atomic layer etching. Materials and reagents are varied systematically, so this pair needn't be a known or workable etch.", "surface": "Ru(0001) with an adatom. The reacting atom is the added Ru. It starts with 3 Ru as neighbours.", "notation": "Each energy is that of its equation's right side less the left, so it's negative where energy is released. What isn't in square brackets is a gas.", "series": [{"series": "On metals with an adatom, a metal atom takes 2 Cl and then 2 CO", "what_changes": "the surface", "here": "Ru(0001) with an adatom"}, {"series": "On Ru(0001) with an adatom, one Ru atom takes 2 Cl and then one CO after another", "what_changes": "their number", "here": 2}], "method": {"slab": "The slab was cut from the crystal at r²SCAN+rVV10's lattice, with 3 atomic layers, of which the lowest is held at the bulk's places. One further atom sits where the crystal would go on. For this record DFT relaxed all but the 25 held atoms of the slab's 76 (Ru₇₆), in a periodic cell of 13.49 by 13.49 Å at 60° (1.57 nm²) that is 25 Å high.", "dft": "Plane-wave PAW DFT in our DFT code, with a cutoff of 570 eV (around which the plane waves fade out), a 3×3 mesh of k-points centred on Γ, Gaussian smearing of 0.1 eV and a dipole correction. Each gas is one molecule in a box, at the same cutoff. Structures were converged on r²SCAN+rVV10's own forces, to 0.03 eV/Å unless a doubt says otherwise, by our optimiser, in which a learned potential only chooses the next point. Each energy is then a single point with a search for lower electronic states, magnetic ones included. The values in rev-vdW-DF2 and RPBE are such single points on r²SCAN+rVV10's structures, and not those methods' own minima or saddles. RPBE has no dispersion term, so can put a state that dispersion binds, as it does a large adsorbed molecule, far too high.", "search": "Each changed surface was searched with the potential PET-MAD-S 1.6, learned from r²SCAN without spin, with D3(BJ) added, in 144 to 192 relaxations from random starts, short hot dynamics and ligands placed anew. The lowest forms were then annealed and ranked again by a second learned potential, for further starts. Only forms in which every ligand is whole and bonded to the reacting atom, and no other metal atom has moved by over 1.6 Å, were counted. Each ligand also had to be no more than 0.3 Å further from the adatom than from the terrace. Molecules' shapes and spins were searched with the learned potential OrbMol-v2. DFT relaxed the lowest one or few of each, and its own lowest is given. A lower form may exist.", "crystal": "The bulk crystal is Ru in the space group P6_3/mmc, relaxed in r²SCAN+rVV10, with a 20×20×11 mesh of k-points."}, "known_errors": ["This sort of step hasn't been checked against measurements on surfaces.", "A search with twice the effort and another seed led DFT to a form of one of the changed surfaces over 0.1 eV lower in 11 of 46 repeated cases (by up to 1.33 eV). Those repeats were made without any deeper search. On halides, slabs with 1.5 to 2.1 times the atoms changed 12 cases' energies by 0.076 eV on average (2.1% of their mean size), and by at most 0.22. VASP, on the same structures and where it found the same total moments, changed 26 cases' energies by 0.035 eV on average (1.3% of their mean size), and by at most 0.18. A finer k-mesh changed 24 cases' energies by 0.007 eV on average (0.2% of their mean size), and by at most 0.08.", "Molecules and crystals passed our check of the changes between like cases, against measured or tabulated enthalpies, which include the vibrations that these energies lack. r²SCAN+rVV10's mean errors, with their shares of the enthalpies' mean size, were 0.17 eV (5%) for 19 sublimations of halides, 0.10 eV (9%) for 13 gaseous dimers and adducts, 0.31 eV (33%) for 9 gas reactions that each exchange two to four F for Cl (half of it from InF₃ alone) and 0.33 eV (35%) for 4 reactions that form gaseous acetylacetonates. In the first two groups its values mostly lie above the enthalpies. On r²SCAN+rVV10's structures the four shares were 4, 8, 50 and 52% in HSE06-D3(BJ); 11, 10, 39 and 46% in rev-vdW-DF2; 43, 42, 41 and 53% in RPBE; 4, 5, 35 and 24% in ωB97M-V.", "No carbonyl was checked against measurements, and these methods may all bind CO far too strongly. The hybrids bind two CO to gaseous CoCl₂, NiCl₂ and CuCl 24 to 59% more weakly than r²SCAN+rVV10 does.", "Energies are electronic ones, extrapolated to no smearing, with no zero-point, thermal or entropy terms and no spin–orbit coupling. They hold for this slab and coverage, and the slab's size wasn't varied for this case.", "These are differences between minima. No barrier was calculated, nor any decomposition of the ligands, and each gas is the one written molecule, though some would condense or form larger ones."], "doubts": ["Some of these results are doubtful; see the notes after them."], "values": [{"quantity": "energy to take up the last ligand", "definition": "[the surface with 2 Cl and 1 CO on its Ru atom] + CO → [the surface with 2 Cl and 2 CO on its Ru atom]", "eV": {"r²SCAN+rVV10": -2.31, "rev-vdW-DF2": -2.22, "RPBE": -1.72}, "agreement": "The 2 methods with dispersion agree on the sign, and span 0.09 eV, or 4% of r²SCAN+rVV10's value. RPBE, without dispersion, has the same sign as r²SCAN+rVV10."}, {"quantity": "energy for the atom to leave with its ligands", "definition": "[the surface with 2 Cl and 2 CO on its Ru atom] → [the surface without its Ru atom] + RuCl₂(CO)₂", "eV": {"r²SCAN+rVV10": 5.01, "rev-vdW-DF2": 4.55, "RPBE": 2.45}, "agreement": "The 2 methods with dispersion agree on the sign, and span 0.46 eV, or 9% of r²SCAN+rVV10's value. RPBE, without dispersion, has the same sign as r²SCAN+rVV10."}, {"quantity": "energy of the whole removal from this site", "definition": "[the starting surface] + 2 HCl + 2 CO → [the surface without its Ru atom] + RuCl₂(CO)₂ + H₂", "eV": {"r²SCAN+rVV10": -2.56, "rev-vdW-DF2": -2.43, "RPBE": -2.46}, "agreement": "The 2 methods with dispersion agree on the sign, and span 0.13 eV, or 5% of r²SCAN+rVV10's value. RPBE, without dispersion, has the same sign as r²SCAN+rVV10."}, {"quantity": "energy of the whole removal from the bulk crystal", "definition": "[one Ru atom's share of the bulk crystal] + 2 HCl + 2 CO → RuCl₂(CO)₂ + H₂", "eV": {"r²SCAN+rVV10": -0.83, "rev-vdW-DF2": -0.69, "RPBE": -0.87}, "agreement": "The 2 methods with dispersion agree on the sign, and span 0.14 eV, or 17% of r²SCAN+rVV10's value. RPBE, without dispersion, has the same sign as r²SCAN+rVV10."}], "notes": ["In the search for the surface with 2 Cl and 1 CO on its Ru atom, the learned potential met a form 0.59 eV below its own lowest, in which a ligand was no longer bonded to the reacting atom, and which DFT didn't calculate. That form was passed over, so the state may be metastable.", "With 2 Cl and 1 CO, a CO is bound side-on, by its O too.", "In the search for the surface with 2 Cl and 2 CO on its Ru atom, the learned potential met a form 0.42 eV below its own lowest, in which a ligand was no longer bonded to the reacting atom, and which DFT didn't calculate. That form was passed over, so the state may be metastable.", "In rev-vdW-DF2 the atoms' moments differ much from r²SCAN+rVV10's in the starting surface.", "In RPBE the atoms' moments differ much from r²SCAN+rVV10's in the starting surface."], "states": {"about": "All of these are r²SCAN+rVV10's, unless a key names another method. An atom's number is its place in the cell, and a bonded neighbour is any atom within about 1.3 times the sum of the covalent radii. Atoms' moments are Hirshfeld's. Where a molecule has no bound empty level, its LUMO is a state of its box. A d band's centre is taken from 10 eV below the Fermi level to 5 eV above. The dipole is the whole cell's, and is positive where its positive end is on top. Numbers differ from state to state. Positions are those of the reacting atom, its ligands and their bonded neighbours, or of the atoms around a vacancy, with the vacuum along +z.", "each": [{"state": "the starting surface", "formula": "Ru₇₆", "bonded_neighbours_Å": {"Ru76": "Ru69 2.41, Ru64 2.41, Ru68 2.41"}, "bonds_that_tie_it_to_the_surface_Å": {"Ru76": [2.41, 2.41, 2.41]}, "bader_charges_e": {"Ru76": 0.0}, "moments_muB": {"cell": 2.05, "Ru76": 1.57}, "work_function_eV": 4.77, "d_band_centres_from_the_fermi_level_eV": {"Ru76": -1.47}, "dipole_e_Å": 0.26, "positions_Å": "Ru64 10.79 4.57 10.15; Ru68 9.35 7.06 10.15; Ru69 12.23 7.06 10.15; Ru76 10.79 6.23 11.90"}, {"state": "the surface with 2 Cl and 1 CO on its Ru atom", "formula": "Ru₇₆COCl₂", "other_starts_relaxed_by_dft_lie_higher_by_eV": [0.2, 0.31, 0.37], "bonded_neighbours_Å": {"Ru76": "C79 1.90, Cl77 2.39, Cl78 2.39, Ru69 2.47, Ru68 2.78, Ru73 2.78"}, "bonds_that_tie_it_to_the_surface_Å": {"Ru76": [2.47, 2.78, 2.78]}, "ligands'_bonds_to_metal_atoms_Å": ["Cl: Cl77–Ru74 2.47, Cl77–Ru76 2.39", "Cl: Cl78–Ru64 2.47, Cl78–Ru76 2.39", "CO: C79–Ru68 2.25, C79–Ru72 2.39, C79–Ru73 2.25, C79–Ru76 1.90, O80–Ru72 2.24"], "rise_from_its_starting_place_Å": 0.34, "bader_charges_e": {"Ru76": 0.59, "Cl77": -0.51, "Cl78": -0.51, "C79": 0.48, "sum over the ligands": -1.7}, "moments_muB": {"cell": 1.03, "Ru76": 0.8, "Cl77": 0.06, "Cl78": 0.06, "C79": 0.01}, "work_function_eV": 5.1, "d_band_centres_from_the_fermi_level_eV": {"Ru76": -1.45}, "dipole_e_Å": 0.0}, {"state": "the surface with 2 Cl and 2 CO on its Ru atom", "formula": "Ru₇₆C₂O₂Cl₂", "other_starts_relaxed_by_dft_lie_higher_by_eV": [0.05, 0.05, 0.05], "bonded_neighbours_Å": {"Ru76": "C81 2.01, C79 2.01, Ru68 2.40, Ru64 2.73, Ru69 2.73, Cl78 2.62, Cl77 2.62"}, "bonds_that_tie_it_to_the_surface_Å": {"Ru76": [2.4, 2.73, 2.73]}, "ligands'_bonds_to_metal_atoms_Å": ["Cl: Cl77–Ru72 2.63, Cl77–Ru73 2.52, Cl77–Ru76 2.62", "Cl: Cl78–Ru63 2.52, Cl78–Ru67 2.63, Cl78–Ru76 2.62", "CO: C79–Ru64 2.04, C79–Ru76 2.01", "CO: C81–Ru69 2.04, C81–Ru76 2.01"], "rise_from_its_starting_place_Å": 0.24, "bader_charges_e": {"Ru76": 0.55, "Cl77": -0.52, "Cl78": -0.52, "C79": 0.79, "C81": 0.79, "sum over the ligands": -1.79}, "work_function_eV": 5.32, "d_band_centres_from_the_fermi_level_eV": {"Ru76": -1.57}, "dipole_e_Å": -0.18, "positions_Å": "Ru63 8.07 4.67 10.11; Ru64 10.80 4.63 10.21; Ru67 6.77 6.98 10.13; Ru68 9.46 6.99 9.94; Ru69 12.17 7.02 10.21; Ru72 8.12 9.33 10.13; Ru73 10.78 9.36 10.11; Ru76 10.30 6.51 12.13; Cl77 9.58 9.02 12.30; Cl78 7.77 5.88 12.30; C79 10.76 4.56 12.25; O80 10.89 3.84 13.17; C81 12.22 7.09 12.25; O82 12.91 7.33 13.17"}, {"state": "CO", "formula": "CO", "bader_charges_e": {"C1": 1.21}}, {"state": "the surface without its Ru atom", "formula": "Ru₇₅", "work_function_eV": 5.07, "dipole_e_Å": 0.0}, {"state": "RuCl₂(CO)₂", "formula": "RuC₂O₂Cl₂", "other_starts_relaxed_by_dft_lie_higher_by_eV": [0.81], "bonded_neighbours_Å": {"Ru1": "C6 1.80, C4 1.80, Cl3 2.27, Cl2 2.27"}, "bader_charges_e": {"Ru1": 1.06, "Cl2": -0.48, "Cl3": -0.48, "C4": 1.09, "C6": 1.09}, "homo_lumo_gap_eV": {"r²SCAN+rVV10": 2.38}, "positions_Å": "Ru1 8.27 8.72 8.11; Cl2 6.46 8.45 6.77; Cl3 9.27 10.00 9.70; C4 9.63 8.40 6.98; O5 10.50 8.19 6.26; C6 8.52 7.06 8.75; O7 8.68 6.00 9.16"}, {"state": "HCl", "formula": "HCl", "bonded_neighbours_Å": {"H1": "Cl2 1.28"}, "bader_charges_e": {"H1": 0.29, "Cl2": -0.29}}, {"state": "H₂", "formula": "H₂", "bonded_neighbours_Å": {"H1": "H2 0.74"}, "bader_charges_e": {"H1": 0.0, "H2": 0.0}}]}, "notes_on_the_results": {"doubts": ["The program warned of the electronic state or energy of the surface with 2 Cl and 2 CO on its Ru atom (unconfirmed state)."]}, "run_times": ["r²SCAN+rVV10 relaxation in our DFT code, with the learned potential PET-MAD choosing the steps, 9 runs (76 to 82 atoms): 628 to 3,881 s each on 32 vCPUs (AMD EPYC).", "r²SCAN+rVV10 single point in our DFT code, with a search for lower electronic states, 9 runs (76 to 82 atoms): 625 to 3,693 s each on 32 vCPUs (AMD EPYC, Intel Xeon).", "rev-vdW-DF2 single point in our DFT code, with a search for lower electronic states, 2 runs (76 to 80 atoms): 270 to 469 s each on 32 vCPUs (AMD EPYC).", "RPBE single point in our DFT code, with a search for lower electronic states, 2 runs (76 to 80 atoms): 282 to 363 s each on 32 vCPUs (AMD EPYC).", "search for low forms with the learned potential PET-MAD and D3(BJ), 5 runs (75 to 82 atoms): 657 to 2,581 s each on 16 vCPUs (AMD EPYC, Intel Xeon).", "anneals by molecular dynamics, and relaxations with a learned potential, and not DFT, 3 runs (75 to 82 atoms): 67 to 162 s each on one shared H100.", "rev-vdW-DF2 single point in our DFT code, with a search for lower electronic states, 2 runs (75 to 82 atoms): 595 to 899 s each on 16 vCPUs (AMD EPYC).", "RPBE single point in our DFT code, with a search for lower electronic states, 2 runs (75 to 82 atoms): 503 to 765 s each on 16 vCPUs (AMD EPYC).", "search for a molecule's low forms with the learned potential OrbMol-v2, 4 runs (2 to 7 atoms): 7 to 54 s each on 8 vCPUs (AMD EPYC).", "r²SCAN+rVV10 relaxation of a molecule in our DFT code, with the learned potential OrbMol-v2 choosing the steps, 5 runs (2 to 7 atoms): 10 to 284 s each on 16 vCPUs (AMD EPYC).", "r²SCAN+rVV10 single point of a molecule in our DFT code, with a search for lower electronic states, 4 runs (2 to 7 atoms): 36 to 122 s each on 8 vCPUs (AMD EPYC).", "rev-vdW-DF2 single point of a molecule in our DFT code, with a search for lower electronic states, 4 runs (2 to 7 atoms): 16 to 49 s each on 8 vCPUs (AMD EPYC).", "RPBE single point of a molecule in our DFT code, with a search for lower electronic states, 4 runs (2 to 7 atoms): 8 to 24 s each on 8 vCPUs (AMD EPYC).", "r²SCAN+rVV10 relaxation in our DFT code, with the learned potential PET-MAD choosing the steps (75 atoms): 186 s on 16 vCPUs (AMD EPYC).", "r²SCAN+rVV10 single point in our DFT code, with a search for lower electronic states (75 atoms): 2,138 s on 16 vCPUs (AMD EPYC).", "r²SCAN+rVV10 single point of a molecule in our DFT code, with a search for lower electronic states (7 atoms): 99 s on 16 vCPUs (AMD EPYC).", "r²SCAN+rVV10 single point of the bulk crystal in our DFT code, with a search for lower electronic states (2 atoms): 7 s on 16 vCPUs (AMD EPYC).", "rev-vdW-DF2 single point of the bulk crystal in our DFT code, with a search for lower electronic states (2 atoms): 6 s on 16 vCPUs (AMD EPYC).", "RPBE single point of the bulk crystal in our DFT code, with a search for lower electronic states (2 atoms): 5 s on 16 vCPUs (AMD EPYC)."]}